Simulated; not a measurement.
{"formula": "Bi2SiO5", "space_group": "Cmc2_1", "property": "effective masses", "method": {"name": "r²SCAN without spin–orbit coupling or phonons, as the bare bands' conductivity masses, averaged over each edge's carriers at 300 K", "program": "The DFT code and BoltzTraP2 26.3.1", "known_error": "Without spin–orbit coupling, masses in compounds of Tl, Pb, Bi, Po or At can be far off, and in our tests on two lead chalcogenides were about four times the measured ones or more."}, "notes": ["A carrier's mass is the harmonic mean over directions.", "The distance to the next band is the least at one k-point, among the states within 0.1 eV of the edge.", "Spin–orbit coupling on its heavy atoms can change the masses markedly.", "Coordinates of k are in the reciprocal axes of the conventional cell.", "The remaining notes are on the crystal's structure and ground state.", "With spin–orbit coupling a gap in r²SCAN is usually too narrow, so it needn't be nearer the real one than the gap without."], "caution": "Some of these results are doubtful; see the notes after them.", "structure": {"cell": {"a": 15.232, "b": 5.491, "c": 5.341}, "sites": [["Bi", "8b", 0.1654, 0.2186, 0], ["Si", "4a", 0, 0.3224, 0.4383], ["O", "4a", 0, 0.4777, 0.7037], ["O", "8b", 0.0909, 0.1742, 0.418], ["O", "8b", 0.2512, 0.4865, 0.2249]], "relaxed_in": "r²SCAN", "starting_structure": "a calculated one from the Materials Project"}, "values": {"electron_mass_mₑ": 0.52, "electron_masses_by_direction_mₑ": {"along c": 0.37, "along b": 0.37, "along a": 3.3}, "electron_density_of_states_mass_mₑ": 0.68, "effective_density_of_conduction_states_at_300_K_per_cm3": 1.4e+19, "conduction_bottom_at": "Γ", "distance_to_the_next_conduction_band_eV": 0.92, "hole_mass_mₑ": 1.6, "hole_masses_by_direction_mₑ": {"along a": 0.74, "along b": 2.8, "along c": 5.3}, "hole_density_of_states_mass_mₑ": 2.1, "effective_density_of_valence_states_at_300_K_per_cm3": 7.7e+19, "valence_top_at": "Γ", "distance_to_the_next_valence_band_eV": 0.44}, "ground_state": {"method": "r²SCAN", "program": "dft", "energy_above_hull_meV_per_atom": 11, "magnetic_order": "none"}, "notes_on_the_results": {"notes": ["With spin–orbit coupling the conduction bottom is at a point near k = (0.74, 0, 0), so the electrons' masses may differ from these.", "The remaining notes are on the crystal's structure and ground state.", "Without spin–orbit coupling, a wide gap in r²SCAN of an oxide of Bi is typically within about 10% of the measured edge of absorption."]}, "run_times": {"this_property": ["r²SCAN single point with band energies (16 atoms, 36 k-points, bands at 51 k-points): 25 s on 4 vCPUs (AMD EPYC).", "r²SCAN single point with band energies, 5 runs (16 atoms, 36 k-points): from 15 s (bands at 97 k-points) to 52 s (bands at 320 k-points) on 16 vCPUs, summing to 2.5 min.", "BoltzTraP2, band interpolation and Boltzmann transport (16 atoms, 5 bands, 602 irreducible k-points): 17 s on 4 vCPUs (AMD EPYC).", "Together these used 42 vCPU-minutes."]}}